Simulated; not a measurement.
{"material": "amorphous SiO₂/largely crystalline HfO₂ with an oxide layer of Eu, at 3.6×10¹⁴ cations/cm²", "family": "thinner and thicker dipole layers between amorphous silica and largely crystalline hafnia", "design": {"dopant": "Eu", "codopant": null, "share": 50, "cations": 4}, "added_cations_1e14_per_cm2": {"Eu": 3.63}, "method": "Learned potentials made this structure. NEP89 quenched the two films, and PET-MAD relaxed them, and then, with every mass set to 25 u, melted the middle of the stack at 5000 K, held it at 3200 K for 4.5 ps, cooled it to 1400 K in 9 ps and then to 100 K, and relaxed it. r²SCAN in VASP at 420 eV (PAW, Γ point, dipole correction) then relaxed it for up to 12 steps, towards 0.12 eV/Å. Atoms tagged 0 stayed where the potentials put them, and those tagged 2 moved as one body. A threshold shift is the vacuum step of a blank, which is the same stack with a layer of HfO₂, less this stack's. The learned potential is poor for open 4f shells, so it melted Y in place of Eu, and only the DFT relaxation tells the two apart. There Eu is trivalent, with its 4f electrons held in the core, so their levels are left out of the gap. Our DFT code has no PAW file of Eu, Gd or Yb with 4f in the core, so VASP calculated these cells. The undoped ones are our DFT code's. The blank's layer has as many cations as this one. What HSE06 adds to the blank is taken from a blank with eight. No cell was tested for whether bonds still join the silica to the hafnia.", "check_against_measurements": "At this dose the method failed its check. With La, Al and Y, mean shifts from the blank were 0.165 V off, where predicting no shift gives 0.166, though the three came out in the measured order. From the stack with no layer, which wasn't the check's zero, they were 0.05 V off. The measured values were interpolated or scaled from other doses, and the other elements and quantities are unchecked at this one. No measured shift was compared for Eu.", "limits": "There is no silicon channel, gate metal or fixed charge, and the layer was put at the interface by hand. The potentials have no explicit long-range electrostatics. PET-MAD's energies favour large dipoles more than r²SCAN's do, so it probably exaggerates differences between layers. The slab's free faces can set its gap. The melt's height is fixed by an assumed volume for each oxide, which the added thickness mostly repeats.", "note": "This is one small glass. Its step scatters from glass to glass by 0.6 to 1.2 V, depending on the layer, so only the mean of many is a prediction. A state's shares are of its weight inside VASP's PAW spheres, and another division would give other shares.", "zero_of_the_shifts": "The blank only adds HfO₂ to HfO₂, which should shift nothing, yet its vacuum step lies 0.21 ± 0.05 V from that of the stack with no layer, for an unknown cause. So the zero of these shifts is unsure by about that much, and those from the blank were mostly more negative than the measured ones.", "threshold_shift_of_all_cells_V": {"mean": -0.26, "standard_error": 0.078, "cells": 127, "mean_from_the_stack_with_no_layer": -0.049}, "r2SCAN": {"vacuum_step_hafnia_less_silica_eV": -0.876, "slab_gap_eV": 3.992, "highest_filled_state_shares": {"O": 0.94, "Si": 0.0, "Hf": 0.06, "Eu": 0.0}, "lowest_empty_state_shares": {"O": 0.13, "Si": 0.0, "Hf": 0.85, "Eu": 0.02}, "threshold_shift_V": -0.993, "largest_force_left_eV_per_angstrom": 0.094, "dopants": {"Eu": {"effective_coordination_number": 4.52, "oxygen_bond_angstrom": 2.247, "share_of_its_oxygens_on_Si": 0.5, "share_of_its_oxygens_on_Hf": 0.64}}, "Si_O_Si_bridges": 43, "oxygens_on_one_Si": 10, "O_O_bonds": 0}, "structure_from_the_learned_potentials": {"cell_angstrom": [10.5, 10.5, 28.0], "elements": "O O O O Si O O Si Si Si O O Si O O O O Si Si O O O O O Si Si O Si O O O O O Si Si Si O Si Si Si Si O O O O O O Si O O O O O O O O O O Si Si Si O O Si O O Si O O O Si O O O Hf O O Hf O O O Hf O O Hf O Hf Hf O O O O Hf Hf Hf O O O Hf Hf O O O O O O O Hf Hf Hf Hf O O Hf Hf O O O O Hf O O Hf Hf O Hf O Hf O O O Hf O O O O O O Hf O O O O O O O O Eu O Eu O Eu Eu O", "tags": "0100101111100111011011101001101010000000011100100110101000010000011011102121121212222122211211122112222222111111122211111211211212121212222212111111111111", "positions_angstrom": [[6.782, 2.084, 7.512], [8.479, 8.318, 10.921], [2.41, 1.189, 8.309], [6.141, 0.869, 5.272], [0.582, 6.498, 15.974], [6.708, 7.78, 6.541], [4.457, 5.961, 15.279], [10.414, 2.085, 10.973], [0.166, 5.026, 9.791], [5.932, 8.876, 12.851], [3.114, 3.995, 12.358], [4.824, 8.987, 5.393], [7.979, 6.825, 6.959], [5.14, 2.293, 12.037], [4.541, 6.194, 9.91], [1.504, 5.383, 10.69], [10.348, 5.186, 8.194], [2.358, 0.492, 9.776], [8.433, 7.094, 9.858], [9.706, 1.882, 7.915], [1.358, 1.324, 10.756], [7.466, 8.871, 13.334], [9.576, 6.065, 10.379], [5.014, 4.557, 7.709], [5.163, 0.922, 11.143], [10.426, 5.354, 6.579], [1.465, 5.712, 6.127], [2.074, 5.292, 12.234], [2.045, 9.436, 9.402], [2.702, 5.34, 8.405], [10.331, 3.489, 10.157], [10.083, 3.88, 6.022], [0.899, 4.948, 13.259], [9.359, 0.531, 8.749], [7.016, 2.098, 5.899], [4.957, 0.007, 6.0], [5.346, 5.989, 5.451], [6.513, 0.741, 8.369], [1.21, 9.049, 8.033], [5.143, 7.518, 6.06], [9.977, 2.309, 6.368], [7.036, 6.308, 10.073], [10.022, 8.397, 13.137], [2.957, 6.577, 12.708], [9.336, 6.486, 6.083], [7.905, 10.429, 8.388], [3.73, 0.485, 10.604], [2.366, 6.455, 7.278], [0.948, 1.643, 6.033], [5.697, 10.312, 12.17], [6.13, 1.118, 9.882], [7.331, 5.355, 7.148], [9.711, 5.778, 15.51], [8.602, 1.874, 5.559], [4.174, 3.616, 10.005], [1.222, 7.476, 7.823], [6.362, 3.542, 5.499], [3.753, 7.246, 6.924], [2.174, 0.802, 6.713], [5.733, 6.292, 11.004], [5.979, 4.816, 6.429], [10.334, 9.829, 8.308], [5.356, 10.391, 7.598], [4.13, 4.898, 9.026], [1.809, 9.721, 6.685], [5.567, 7.633, 11.89], [4.509, 3.725, 11.605], [3.577, 0.885, 5.893], [9.379, 1.015, 10.295], [5.606, 4.906, 11.876], [8.626, 7.953, 12.542], [8.545, 7.534, 8.278], [7.654, 5.406, 20.901], [4.996, 3.827, 17.387], [2.402, 6.525, 21.198], [2.546, 6.531, 19.112], [2.436, 3.548, 18.672], [9.404, 1.273, 21.199], [4.196, 0.848, 16.965], [7.652, 7.932, 20.709], [3.735, 8.509, 16.527], [4.152, 3.941, 22.298], [4.144, 2.685, 20.715], [5.903, 7.898, 22.661], [2.402, 1.276, 21.199], [8.569, 9.236, 18.36], [5.904, 6.524, 21.193], [4.152, 9.19, 22.296], [2.405, 5.091, 22.728], [9.58, 3.197, 15.075], [0.403, 10.428, 17.603], [0.649, 7.931, 20.712], [7.503, 7.419, 18.453], [2.415, 10.444, 16.917], [4.202, 2.323, 18.395], [5.906, 5.089, 22.721], [0.651, 2.682, 20.717], [9.534, 0.599, 14.713], [3.427, 7.338, 14.473], [5.904, 1.274, 21.198], [9.403, 2.646, 22.669], [2.4, 7.898, 22.667], [5.903, 10.338, 22.724], [2.404, 10.34, 22.725], [4.152, 0.159, 20.906], [7.652, 2.682, 20.714], [6.656, 7.481, 16.481], [8.867, 4.173, 16.747], [7.643, 0.66, 18.276], [0.683, 1.933, 18.412], [3.989, 7.986, 18.65], [2.248, 9.032, 18.544], [7.052, 0.125, 16.295], [0.652, 9.187, 22.296], [7.653, 9.186, 22.294], [9.404, 10.336, 22.726], [10.225, 3.807, 18.181], [5.733, 9.139, 18.295], [1.77, 10.28, 15.01], [5.941, 5.228, 16.418], [7.167, 4.157, 15.291], [7.654, 0.157, 20.907], [1.297, 5.021, 18.648], [5.684, 9.185, 16.283], [9.402, 7.895, 22.664], [0.131, 8.694, 18.68], [8.081, 2.311, 17.128], [7.654, 3.94, 22.294], [5.934, 1.404, 19.064], [9.402, 5.089, 22.723], [5.675, 6.676, 19.035], [0.654, 3.938, 22.301], [2.456, 1.136, 19.031], [5.902, 2.649, 22.666], [0.101, 7.798, 16.879], [0.654, 0.155, 20.906], [0.655, 5.404, 20.907], [2.402, 2.649, 22.671], [9.405, 6.523, 21.194], [4.144, 7.934, 20.712], [9.377, 1.26, 19.141], [4.152, 5.408, 20.906], [1.505, 5.476, 16.763], [9.499, 6.863, 19.079], [4.969, 8.782, 14.188], [1.511, 1.94, 16.58], [1.47, 7.316, 14.903], [10.39, 9.201, 15.027], [8.221, 6.42, 12.799], [7.818, 1.768, 15.045], [7.627, 5.46, 17.643], [9.344, 4.752, 13.452], [0.736, 1.87, 14.487], [10.113, 2.433, 12.514]]}, "structure_after_r2SCAN": {"cell_angstrom": [10.5, 10.5, 28.0], "elements": "O O O O Si O O Si Si Si O O Si O O O O Si Si O O O O O Si Si O Si O O O O O Si Si Si O Si Si Si Si O O O O O O Si O O O O O O O O O O Si Si Si O O Si O O Si O O O Si O O O Hf O O Hf O O O Hf O O Hf O Hf Hf O O O O Hf Hf Hf O O O Hf Hf O O O O O O O Hf Hf Hf Hf O O Hf Hf O O O O Hf O O Hf Hf O Hf O Hf O O O Hf O O O O O O Hf O O O O O O O O Eu O Eu O Eu Eu O", "tags": "0100101111100111011011101001101010000000011100100110101000010000011011102121121212222122211211122112222222111111122211111211211212121212222212111111111111", "positions_angstrom": [[6.782, 2.084, 7.512], [8.403, 8.322, 10.902], [2.41, 1.189, 8.309], [6.141, 0.869, 5.272], [0.459, 6.254, 15.896], [6.708, 7.78, 6.541], [4.257, 5.879, 15.311], [10.39, 2.084, 10.944], [0.152, 5.03, 9.79], [5.832, 8.842, 12.863], [3.092, 3.981, 12.339], [4.824, 8.987, 5.393], [7.979, 6.825, 6.959], [5.139, 2.296, 12.026], [4.534, 6.193, 9.898], [1.494, 5.376, 10.668], [10.348, 5.186, 8.194], [2.351, 0.492, 9.777], [8.406, 7.09, 9.852], [9.706, 1.882, 7.915], [1.339, 1.34, 10.727], [7.375, 8.836, 13.335], [9.562, 6.071, 10.377], [5.014, 4.557, 7.709], [5.147, 0.91, 11.158], [10.426, 5.354, 6.579], [1.465, 5.712, 6.127], [2.039, 5.266, 12.221], [2.046, 9.433, 9.401], [2.702, 5.34, 8.405], [10.302, 3.495, 10.149], [10.083, 3.88, 6.022], [0.839, 4.888, 13.201], [9.359, 0.531, 8.749], [7.016, 2.098, 5.899], [4.957, 0.007, 6.0], [5.346, 5.989, 5.451], [6.513, 0.741, 8.369], [1.21, 9.049, 8.033], [5.143, 7.518, 6.06], [9.977, 2.309, 6.368], [7.015, 6.286, 10.033], [9.923, 8.274, 13.108], [2.909, 6.555, 12.691], [9.336, 6.486, 6.083], [7.905, 10.429, 8.388], [3.71, 0.494, 10.618], [2.366, 6.455, 7.278], [0.948, 1.643, 6.033], [5.623, 10.315, 12.233], [6.121, 1.079, 9.894], [7.331, 5.355, 7.148], [9.541, 5.615, 15.444], [8.602, 1.874, 5.559], [4.167, 3.611, 9.997], [1.222, 7.476, 7.823], [6.362, 3.542, 5.499], [3.753, 7.246, 6.924], [2.174, 0.802, 6.713], [5.728, 6.292, 10.994], [5.979, 4.816, 6.429], [10.334, 9.829, 8.308], [5.356, 10.391, 7.598], [4.13, 4.898, 9.026], [1.809, 9.721, 6.685], [5.514, 7.658, 11.824], [4.493, 3.725, 11.6], [3.577, 0.885, 5.893], [9.36, 1.005, 10.288], [5.588, 4.907, 11.867], [8.51, 7.908, 12.513], [8.545, 7.534, 8.278], [7.426, 5.13, 20.783], [4.763, 3.633, 17.38], [2.174, 6.249, 21.079], [2.321, 6.281, 19.004], [2.184, 3.314, 18.629], [9.176, 0.997, 21.08], [4.005, 0.64, 16.895], [7.424, 7.656, 20.59], [3.52, 8.361, 16.473], [3.924, 3.665, 22.179], [3.916, 2.409, 20.596], [5.674, 7.622, 22.542], [2.174, 1.0, 21.081], [8.38, 9.02, 18.247], [5.676, 6.248, 21.074], [3.923, 8.914, 22.177], [2.177, 4.815, 22.609], [9.332, 3.06, 14.974], [0.205, 10.183, 17.522], [0.421, 7.655, 20.593], [7.305, 7.225, 18.379], [2.23, 10.223, 16.908], [3.981, 2.11, 18.337], [5.677, 4.814, 22.603], [0.422, 2.406, 20.598], [9.346, 0.468, 14.641], [3.268, 7.273, 14.494], [5.675, 0.998, 21.079], [9.175, 2.37, 22.551], [2.172, 7.622, 22.549], [5.674, 10.062, 22.606], [2.175, 10.064, 22.607], [3.924, -0.117, 20.787], [7.424, 2.406, 20.595], [6.467, 7.346, 16.432], [8.614, 3.978, 16.648], [7.445, 0.48, 18.192], [0.466, 1.726, 18.338], [3.764, 7.729, 18.564], [2.058, 8.807, 18.522], [6.874, -0.079, 16.252], [0.424, 8.911, 22.178], [7.425, 8.91, 22.176], [9.175, 10.06, 22.607], [10.008, 3.582, 18.051], [5.499, 8.906, 18.278], [1.583, 10.052, 15.008], [5.697, 5.074, 16.457], [6.887, 3.994, 15.311], [7.425, -0.119, 20.789], [1.067, 4.793, 18.503], [5.476, 9.039, 16.289], [9.174, 7.619, 22.545], [-0.063, 8.463, 18.623], [7.863, 2.117, 17.052], [7.426, 3.664, 22.176], [5.71, 1.172, 18.966], [9.173, 4.813, 22.605], [5.445, 6.412, 18.894], [0.425, 3.662, 22.182], [2.244, 0.899, 18.934], [5.673, 2.373, 22.547], [0.04, 7.497, 16.908], [0.425, -0.121, 20.788], [0.426, 5.128, 20.789], [2.173, 2.373, 22.552], [9.176, 6.247, 21.076], [3.916, 7.658, 20.593], [9.174, 1.026, 19.042], [3.924, 5.132, 20.788], [1.355, 5.153, 16.613], [9.266, 6.642, 19.002], [4.85, 8.693, 14.174], [1.336, 1.726, 16.549], [1.321, 7.127, 14.855], [10.133, 9.021, 15.096], [8.033, 6.387, 12.718], [7.544, 1.596, 14.903], [7.438, 5.295, 17.566], [9.238, 4.664, 13.313], [0.601, 1.71, 14.444], [10.034, 2.404, 12.467]]}, "run_times": ["melt and quench of 2 cells with the learned potential PET-MAD, 64 runs (154 atoms): 1,886 to 5,614 s each on 4 vCPUs (AMD EPYC, Intel Xeon).", "r²SCAN relaxation in VASP, 127 runs (154 atoms): 874 to 3,984 s each on 16 vCPUs (AMD EPYC, Intel Xeon).", "HSE06 single point in VASP, 4 runs (154 atoms): 1,485 to 1,872 s each on 16 vCPUs (AMD EPYC, Intel Xeon)."]}